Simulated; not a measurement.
{"formula": "PtCu3", "space_group": "Pm-3m", "property": "orbital make-up of the electronic states", "method": {"name": "r²SCAN, with Löwdin's projections of the states", "program": "our DFT code", "known_error": "In our tests on 61 crystals, our DFT code and VASP agreed within 0.05 eV on a centre and 1 point on a share nine times in ten, but another choice of orbitals often changes a share by 10 to 60% of itself, and typically moves a centre by 0.1 eV, or by 0.3 for an early metal's d and 0.7 for a metal's p."}, "notes": ["Our DFT code projects the states on free atoms' orbitals, made orthogonal by Löwdin's method, and our own script averages over energy, so counts and shares are approximate.", "A shell's centre is the mean energy of the middle 80% of its filled states, over all its element's atoms, and its marks are the means around their 10% and 90% points. Its count includes its share of the bonds, so a formally empty shell has one too.", "Energies are from the Fermi level, and states are counted down to −12 eV. A shell may have gaps between its marks, so its centre is a mean and needn't be a level. Weight in a distant band can pull a mark far out, and the centre too.", "Densities of states are of both spins, and are converged to about 5%, except beside narrow peaks and in dips. Those at the Fermi level are averaged over about 0.1 eV, so beside a steep edge they take in its tail.", "These states are calculated without spin–orbit coupling, which would split Pt 5d."], "caution": "Some of these results are doubtful; see the notes after them.", "structure": {"cell": {"a": 3.684}, "sites": [["Pt", "1a", 0, 0, 0], ["Cu", "3c", 0, 0.5, 0.5]], "relaxed_in": "r²SCAN", "starting_structure": "a calculated one from the Materials Project"}, "values": {"filled_shells": {"Pt 5d": {"electrons_per_atom": 9.3, "centre_eV": -3.13, "lower_mark_eV": -5.3, "upper_mark_eV": -0.8}, "Cu 3d": {"electrons_per_atom": 9.8, "centre_eV": -2.48, "lower_mark_eV": -4.3, "upper_mark_eV": -1.1}}, "states_at_the_fermi_level_per_eV_per_atom": 0.39, "mean_states_per_eV_per_atom_in_ranges_from_the_fermi_level": {"−1.5 to 0 eV": 1.59, "−0.3 to 0 eV": 0.57, "0 to 0.3 eV": 0.29, "0 to 1.5 eV": 0.22}, "shares_at_the_fermi_level_percent": {"Cu 3d": 37, "Pt 5d": 18, "the rest": 46}, "states_at_the_fermi_level_per_eV_per_atom_of_its_element": {"Pt 5d": 0.28, "Cu 3d": 0.19}}, "ground_state": {"method": "r²SCAN", "program": "our DFT code", "energy_above_hull_meV_per_atom": 0, "magnetic_order": "none"}, "notes_on_the_results": {"notes": ["Within 1.5 eV of the Fermi level the density of states, per eV and atom and averaged over about 0.1 eV, is highest (3.11) at −1.40 eV. Within 1.5 eV of the Fermi level it is lowest (0.17) at +0.85 eV.", "The rest of the states lies in shells that aren't named, such as most elements' outer s, or in no orbital, as between the atoms. At the Fermi level it is so large that the named shells are a poor description. Most metals' empty p shells aren't projected on, so their neighbours' counts and shares take in part of that weight."]}, "run_times": {"this_property": ["Our DFT code, r²SCAN single point with density of states (4 atoms, 10×10×10 k-mesh, 18×18×18 k-mesh for the density of states): 22 s on 4 vCPUs (Intel Xeon)."]}}